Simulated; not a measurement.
{"formula": "TlAcS2", "space_group": "R-3m", "property": "effective masses", "method": {"name": "r²SCAN+rVV10 without spin–orbit coupling or phonons, as the bare bands' conductivity masses, averaged over each edge's carriers at 300 K", "program": "The DFT code and BoltzTraP2 26.3.1", "known_error": "In our tests against HSE06 with spin–orbit coupling, r²SCAN's mean masses were 8% off for the electrons of 12 semiconductors and 13% off for the holes of nine, which were mostly too light."}, "notes": ["A carrier's mass is the harmonic mean over directions.", "The distance to the next band is the least at one k-point, among the states within 0.1 eV of the edge.", "Spin–orbit coupling on its heavy atoms can change the masses markedly.", "Coordinates of k are in the reciprocal axes of the conventional cell.", "The remaining notes are on the crystal's structure and ground state.", "The gap in r²SCAN+rVV10 is typically 20 to 30% too narrow, by our tests."], "caution": "Some of these results are doubtful; see the notes after them.", "values": {"electron_mass_mₑ": 0.94, "electron_masses_by_direction_mₑ": {"in the ab plane": 0.79, "along c": 1.4}, "electron_density_of_states_mass_mₑ": 3.6, "effective_density_of_conduction_states_at_300_K_per_cm3": 1.7e+20, "conduction_bottom_at": "near k = (0, 0.37, 0.73)", "distance_to_the_next_conduction_band_eV": 0.28, "hole_mass_mₑ": 0.44, "hole_masses_by_direction_mₑ": {"in the ab plane": 0.56, "along c": 0.31}, "hole_density_of_states_mass_mₑ": 0.44, "effective_density_of_valence_states_at_300_K_per_cm3": 7.2e+18, "valence_top_at": "zone-boundary point k = (0, 0, 1.5)", "distance_to_the_next_valence_band_eV": 1.0}, "structure": {"cell": {"a": 4.41, "c": 21.95}, "sites": [["Tl", "3a", 0, 0, 0], ["Ac", "3b", 0, 0, 0.5], ["S", "6c", 0, 0, 0.2383]], "relaxed_in": "r²SCAN+rVV10", "starting_structure": "a calculated one from the Alexandria database"}, "ground_state": {"method": "r²SCAN+rVV10", "program": "dft", "energy_above_hull_meV_per_atom": 44, "magnetic_order": "none"}, "notes_on_the_results": {"notes": ["HSE06 puts the conduction bottom at zone-boundary point k = (0, 0, 1.5), so the electrons' masses may differ from these."]}, "run_times": {"this_property": ["r²SCAN+rVV10 single point with band energies, 5 runs (4 atoms, 108 k-points): from 8 s (bands at 41 k-points) to 16 s (bands at 1 k-point) on 4 vCPUs (AMD EPYC), summing to 64 s.", "r²SCAN+rVV10 single point with band energies, 2 runs (4 atoms, 108 k-points, bands at 320 k-points): 7 to 10 s each on 16 vCPUs (Intel Xeon).", "BoltzTraP2, band interpolation and Boltzmann transport (4 atoms, 3 bands, 602 irreducible k-points): 31 s on 4 vCPUs (AMD EPYC).", "Together these used 11 vCPU-minutes."]}}